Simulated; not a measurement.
{"formula": "C10H10LiNO3", "space_group": "C2", "property": "second-order optical susceptibility", "method": {"name": "r²SCAN perturbation theory to third order, for the electrons at low frequency with the ions held, on the structure from r²SCAN+rVV10", "program": "The DFT code, with our own scripts for the figures over directions", "known_error": "In our tests on 17 crystals with gaps over 1.5 eV in r²SCAN, a main entry was typically 15% from the one measured with infrared light and at worst 3 times it, in NaNO₂, and small entries were far rougher."}, "notes": ["The response has local fields but no excitons, and keeps r²SCAN's own gap, which is about 2.3 eV on its k-mesh, though a mesh can miss the band edges.", "d is half of χ⁽²⁾, in Voigt's notation with x along a, y along b and z normal to both. Symmetry, and Kleinman's at low frequency, gives the entries that aren't listed, and all change sign in the inverted crystal.", "A powder's d is Kurtz and Perry's root mean square over orientations, which ignores phase matching. The largest d is a size, without its sign.", "Miller's ratio is the powder's d over the cube of the mean linear susceptibility.", "The groups that contain hydrogen are held in one orientation here. In a real crystal such groups often turn or are disordered, which can average their share of the effect away.", "The remaining notes are on the crystal's structure and ground state.", "The gap in r²SCAN+rVV10 is typically 20 to 30% too narrow, by our tests."], "values": {"powder_d_pm_per_V": 2.68, "largest_d_with_pump_and_harmonic_polarised_alike_pm_per_V": 4.4, "light_polarised_for_that_d": "at θ = 55° from z and φ = 59° from x", "d_pm_per_V": {"d22": -3.05, "d23": -2.08, "d14": -1.37, "d16": -1.32}, "refractive_indices_for_light_polarised": {"at θ = 48° from z and φ = 180° from x": 1.564, "along b": 1.741, "at θ = 42° from z and φ = 0° from x": 1.799}, "miller_ratio_pm_per_V": 0.389}, "structure": {"cell": {"a": 14.362, "b": 5.045, "c": 13.557, "beta": 112.73}, "sites": [["Li", "4c", 0.1913, 0.0058, 0.01], ["C", "4c", 0.0045, 0.2224, 0.7492], ["C", "4c", 0.0043, 0.3752, 0.1583], ["C", "4c", 0.0959, 0.5121, 0.9105], ["C", "4c", 0.127, 0.7083, 0.626], ["C", "4c", 0.1297, 0.524, 0.549], ["C", "4c", 0.154, 0.6041, 0.2873], ["C", "4c", 0.1943, 0.6949, 0.7305], ["C", "4c", 0.2018, 0.3278, 0.5792], ["C", "4c", 0.2271, 0.8093, 0.3145], ["C", "4c", 0.2297, 0.9953, 0.2347], ["O", "4c", 0.0952, 0.7571, 0.9217], ["O", "4c", 0.166, 0.9824, 0.138], ["O", "4c", 0.1716, 0.3619, 0.9506], ["N", "4c", 0.0844, 0.5733, 0.1921], ["H", "4c", 0.0219, 0.2341, 0.1064], ["H", "4c", 0.0239, 0.3532, 0.6958], ["H", "4c", 0.0637, 0.0756, 0.7824], ["H", "4c", 0.0652, 0.1162, 0.2963], ["H", "4c", 0.0709, 0.8655, 0.6022], ["H", "4c", 0.075, 0.5366, 0.4675], ["H", "4c", 0.0871, 0.7145, 0.1378], ["H", "4c", 0.1556, 0.4659, 0.3493], ["H", "4c", 0.1926, 0.8372, 0.7898], ["H", "4c", 0.2055, 0.1828, 0.5214]], "relaxed_in": "r²SCAN+rVV10", "starting_structure": "a measured one from the Crystallography Open Database"}, "ground_state": {"method": "r²SCAN+rVV10", "program": "dft", "energy_above_hull_meV_per_atom": 158, "magnetic_order": "none"}, "notes_on_the_results": {"notes": ["The remaining notes are on the crystal's structure and ground state.", "Its volume ends 5% smaller than in the measured structure from which it began. The calculation leaves out thermal and zero-point expansion."]}, "run_times": {"this_property": ["r²SCAN DFPT Raman tensors and χ⁽²⁾ with their ground state (50 atoms, 50 k-points, further k-points of its own for the field's response): 3.8 min on 16 vCPUs (Intel Xeon)."]}}